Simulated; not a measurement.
{"formula": "Zn2TeSe", "space_group": "P-4m2", "property": "point defect", "of": {"defect": "Se on Zn's site"}, "method": {"name": "r²SCAN+rVV10 supercell at one k-point, searched from several starting structures in PBEsol, corrected for its size, and set against HSE06's band edges", "program": "VASP 6.6.1, with our DFT code for the band edges and the permittivity, and pydefect 0.10.1 for the correction", "known_error": "This sort of defect wasn't checked systematically, but donors' levels deeper than 0.1 eV were 0.4 eV from measured ones on average, and anion vacancies' 0.6 eV; formation energies were 0.5 eV off for Schottky and Frenkel pairs, nearly all in halides, and a like calculation of neutral oxygen vacancies was 0.8 eV off."}, "notes": ["Charges from +4 to −2 were calculated, in a supercell of 48 atoms whose images lie 11.0 Å apart. There, at one mean-value k-point, away from Γ, VASP relaxed 27 defect structures with PBEsol, and then, with r²SCAN+rVV10, the best at each charge that the defect held. A relaxation stops, often at its first step in the second functional, once it is predicted to gain under 4 meV more in the first or 8 meV in the second, and that gain is counted. One that runs out of steps may have up to 50 meV left. The size correction (after Kumagai and Oba) uses a static permittivity of 9.9 to 10.1 by axis.", "The remaining notes are on the crystal's structure and ground state.", "The gap in r²SCAN+rVV10 is typically 20 to 30% too narrow, by our tests.", "With spin–orbit coupling a gap in r²SCAN+rVV10 is usually too narrow, so it needn't be nearer the real one than the gap without."], "caution": "Some of these results are doubtful; see the notes after them.", "values": {"host_band_gap_eV": 1.99, "stable_charges": [1, 0, -2], "further_charges_may_be_stable": true, "transition_levels": [{"charges": "+1/0", "above_valence_band_eV": 0.2, "below_conduction_band_eV": 1.79}, {"charges": "0/-2", "above_valence_band_eV": 1.38, "below_conduction_band_eV": 0.61}], "formation_energy_with_fermi_level_at_valence_band_top_eV": {"+2": 2.04, "+1": 1.98, "0": 2.18, "-1": 3.63, "-2": 4.93}, "formation_energy_with_fermi_level_in_mid_gap_eV": 2.18, "growth_for_these_energies": {"favours_the_defect": "most", "chemical_potentials_from_elements_at_0_K_eV": {"Se": -0.59, "Zn": -1.07}, "in_equilibrium_with": ["the phases into which the crystal would decompose, in its place", "elemental Te", "solid ZnSe from the Materials Project"]}, "opposite_growth": {"chemical_potentials_from_elements_at_0_K_eV": {"Se": -1.66, "Zn": 0.0}, "in_equilibrium_with": ["the phases into which the crystal would decompose, in its place", "elemental Zn", "solid ZnTe from the Materials Project"], "adds_to_formation_energy_eV": 2.14}, "unpaired_electrons": {"+1": 1, "0": 0, "-2": 0}, "capture_of_a_carrier": {"charge_before": -2, "captures": "hole", "zero_phonon_line_eV": 1.3, "relaxation_energy_eV": 0.33, "mean_phonon_energy_meV": 12, "huang_rhys_factor": 26.5, "classical_barrier_to_nonradiative_capture_eV": 0.73, "emission_peak_if_radiative_eV": 0.97, "emission_width_at_300_K_eV": 0.31}}, "structure": {"cell": {"a": 4.152, "c": 5.847}, "sites": [["Zn", "2g", 0, 0.5, 0.2686], ["Te", "1a", 0, 0, 0], ["Se", "1c", 0.5, 0.5, 0.5]], "relaxed_in": "r²SCAN+rVV10", "starting_structure": "an ordered model of a disordered alloy, made by putting other elements into a structure from the Materials Project or the Crystallography Open Database and relaxing it with the learned potential PET-OMat"}, "ground_state": {"method": "r²SCAN+rVV10", "program": "our DFT code", "energy_above_hull_meV_per_atom": 25, "magnetic_order": "none"}, "repeats": [{"of": "the study of a defect", "report": ["With r²SCAN+rVV10, our DFT code recomputed the charge states that are stable or nearly so, on VASP's structures, with its own PAW files and elemental energies. The conditions of growth, the permittivity and HSE06's shift of the band edges weren't recomputed. Our DFT code's orbitals weren't examined, so VASP's runs decide which states count, and which of them move with a band edge. VASP's values are in brackets. Counting from the valence-band top, it has (+1/0) at 0.20 eV (0.20 eV); (0/−2) at 1.39 eV (1.38 eV). The defect's formation energy in mid-gap is 2.21 eV (2.18 eV), and its emission peaks at 0.99 eV (0.97 eV). The band is 0.31 eV wide (0.31 eV) at 300 K, but that keeps the phonons' energy from VASP's forces. The light is that of the transition that was picked from VASP's levels, and its relaxation is 0.33 eV (0.33 eV)."], "run_times": {"this_calculation": ["Our DFT code, r²SCAN+rVV10 single point, 7 runs (48 atoms, 1 k-point): from 24 s to 47 s (spin-polarised, charged cell) on 4 vCPUs (AMD EPYC), summing to 4.0 min.", "pydefect, finite-size charge corrections, 5 runs: 2 s each on 4 vCPUs (Intel Xeon), summing to 10 s.", "Our DFT code, r²SCAN+rVV10 single point with band energies, 2 runs (4 atoms, 245 k-points): 8 s (bands at 26 k-points) and 9 s (bands at 4 k-points) on 4 vCPUs (AMD EPYC).", "Together these used 18 vCPU-minutes."]}}], "notes_on_the_results": {"notes": ["Aligned by the mean electrostatic potential, HSE06's valence-band top lies 0.27 eV below r²SCAN+rVV10's, and its conduction-band bottom 0.25 eV above r²SCAN+rVV10's, whose gap is 1.46 eV with the supercell's settings. These values leave out spin–orbit coupling, which narrows the ground state's gap by 0.23 eV. Unless it is said below, a deep level stays put while those edges move, so its depth changes by that edge's shift.", "The level (0/−2) takes more than one electron at once, but there the charge −1 lies 0.08 eV higher, so near that a negative U isn't shown.", "At a charge of +1, with one unpaired electron and 60% of the atoms' spin on two Se, it has 2 Se at 2.63 to 3.17 Å and 2 Te at 2.68 Å, where Zn had 2 Se at 2.48 Å and 2 Te at 2.60 Å, and lies 0.5 Å off the site. At a charge of 0, it has 1 Se at 2.64 Å and 2 Te at 2.66 to 2.68 Å, where Zn had 2 Se at 2.48 Å and 2 Te at 2.60 Å, and lies 1.0 Å off the site. At a charge of −2, it has 1 Se at 2.40 Å, 1 Zn at 2.41 Å and 1 Te at 3.03 Å, where Zn had 2 Se at 2.48 Å and 2 Te at 2.60 Å, and lies 1.7 Å off the site, and one Se atom has moved 1.2 Å away from the defect's site.", "At a charge of +2 it or the atoms near it can rearrange, but the best such structure that was found misses being stable by 0.06 eV where it comes nearest: it has 2 Te at 2.68 Å and 2 Se at 2.70 to 2.74 Å, where Zn had 2 Se at 2.48 Å and 2 Te at 2.60 Å.", "These energies put the crystal 25 meV per atom above its competing phases of other formulas, which is within the functional's error, so it is taken as level with them, which narrows the chemical potentials' range or fixes them.", "At a charge of −2 the defect can capture a hole from the valence-band top, which frees 1.30 eV. The atoms then move, by 5.1 amu^½ Å in mass-weighted distance, and give 0.33 eV to phonons, so the emission peaks at 0.97 eV. Of that relaxation, 0.08 eV is the correction for the cell's size, mostly for the ions' polarisation beyond it. The motion and its forces are only those within the cell. By the forces that set off that motion, the phonons' mean energy is 12 meV, and so the Huang–Rhys factor is 27. That makes the band 0.15 eV wide at half its height in the cold, and 0.31 eV at 300 K. The two states' parabolas cross 0.73 eV up, which is the classical barrier to capture without light. Any error in HSE06's gap passes into these energies. This capture is at the level (−1/−2), 1.30 eV above the valence-band top and 0.69 eV below the conduction-band bottom. That isn't among the levels above, since the state at a charge of −1 misses being stable by 0.08 eV where it comes nearest. In that state, with one unpaired electron and 63% of the atoms' spin on one Se and one Te, it has 1 Se at 2.36 Å, 1 Zn at 2.49 Å and 1 Te at 3.00 Å, where Zn had 2 Se at 2.48 Å and 2 Te at 2.60 Å, and lies 1.5 Å off the site, and one Se atom has moved 1.0 Å away from the defect's site. Stiff modes rule the phonons' mean energy, so the Huang–Rhys factor is a lower bound. In our tests in GaN, this method's emission peaks were 0.15 to 0.9 eV too low.", "The level (+1/0) lies inside r²SCAN's own valence band, and would leave the gap if it moved with that edge to HSE06's. Only the nearest neighbours are listed, so longer bonds may be left out.", "The remaining notes are on the crystal's structure and ground state.", "Another structure of this formula, one from Alexandria in space group I-42d, lies 11 meV per atom below the crystal."]}, "run_times": {"this_property": ["Our DFT code, r²SCAN single point, 2 runs (4 atoms): 8 s (96 k-points) and 14 s (392 k-points) on 4 vCPUs (Intel Xeon).", "Our DFT code, r²SCAN single point with band energies, 3 runs (4 atoms): from 7 s (96 k-points, bands at 3 k-points) to 19 s (96 k-points, bands at 78 k-points) on 4 vCPUs (Intel Xeon), summing to 35 s.", "Our DFT code, HSE06 single point with band energies (4 atoms, 108 k-points, bands at 1 k-point): 13 s on 16 vCPUs (AMD EPYC).", "Our DFT code, r²SCAN DFPT Γ-point phonons, permittivity and Born charges with their ground state (4 atoms, 150 k-points, 968-point k-mesh for the density and further k-points of its own for the field's response): 1.9 min on 4 vCPUs (Intel Xeon).", "pydefect, finite-size charge corrections, 27 runs: 2 to 3 s each on 4 vCPUs (Intel Xeon), summing to 56 s.", "Its runs, timed or not, include those on the perfect crystal, and any on an element, but not those behind its hull of competing phases."]}}